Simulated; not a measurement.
{"formula": "Cu3Ag2Al2", "space_group": "C2/m", "property": "electric field gradients and quadrupole couplings", "method": {"name": "r²SCAN", "program": "dft", "known_error": "In our tests on 74 crystals, 83 quadrupole couplings of various elements lay typically 10% from the measured ones, and within 25% four times in five, though small ones can be far off."}, "notes": ["The gradients are for atoms at rest. Vzz is the tensor's principal value of largest size. A coupling is the size of eQVzz/h, for the isotope's tabulated quadrupole moment Q (Stone, IAEA, INDC(NDS)-0833, 2021). A site's number counts its element's sites in the structure's order."], "caution": "Some of these results are doubtful; see the notes after them.", "values": {"sites": {"Cu1": {"Vzz_1e21_V_per_m2": 3.39, "asymmetry": 0.71, "Vzz_axis": "at 86° to its shortest bond (to Cu)", "isotope": "63Cu", "quadrupole_coupling_size_MHz": 18.0, "highest_NQR_line_MHz": 9.74}, "Cu2": {"Vzz_1e21_V_per_m2": 1.74, "asymmetry": 0.11, "Vzz_axis": "at 84° to its shortest bond (to Cu)", "isotope": "63Cu", "quadrupole_coupling_size_MHz": 9.27, "highest_NQR_line_MHz": 4.64}, "Ag": {"Vzz_1e21_V_per_m2": -2.17, "asymmetry": 0.11}, "Al": {"Vzz_1e21_V_per_m2": 0.31, "asymmetry": 0.42, "isotope": "27Al", "quadrupole_coupling_size_MHz": 1.09, "highest_NQR_line_MHz": 0.318}}}, "structure": {"cell": {"a": 9.316, "b": 2.971, "c": 7.073, "beta": 94}, "sites": [["Cu", "2a", 0, 0, 0], ["Cu", "4i", 0.2992, 0, 0.8824], ["Ag", "4i", 0.1316, 0, 0.4128], ["Al", "4i", 0.4044, 0, 0.2534]], "relaxed_in": "r²SCAN", "starting_structure": "a calculated one from the Alexandria database"}, "ground_state": {"method": "r²SCAN", "program": "dft", "energy_above_hull_meV_per_atom": 69, "magnetic_order": "none"}, "notes_on_the_results": {"notes": ["At Cu2, a coarser mesh of k-points changes the gradient by 5%.", "By Löwdin's projections, Cu1's d orbitals hold 9.76 electrons, and dxy + dx²−y² − (dxz + dyz)/2 − dz² is +0.04, with z along the axis of Vzz; Cu2's d orbitals hold 9.77 electrons, and dxy + dx²−y² − (dxz + dyz)/2 − dz² is +0.03, with z along the axis of Vzz. These counts move charge from anions to cations, so they compare only between sites with like neighbours, and to about 0.03 electron. A positive imbalance makes Vzz more positive, but uneven p orbitals, which aren't counted, often outweigh it.", "At Ag and Al, a coarser mesh of k-points may change the gradient by up to a quarter, or by 0.04 × 10²¹ V/m² where it is small.", "The remaining notes are on the crystal's structure and ground state.", "The crystal's relaxation moved far from the starting structure."]}, "run_times": {"this_property": ["r²SCAN single point with electric field gradients, 2 runs (7 atoms): 15 s (2,058 k-points) and 32 s (4,374 k-points) on 16 vCPUs (AMD EPYC).", "r²SCAN single point (7 atoms, 960 k-points): 10 s on 16 vCPUs (AMD EPYC).", "Together these used 15 vCPU-minutes."]}}